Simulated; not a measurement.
{"material": "amorphous SiO₂/largely crystalline HfO₂ with an oxide layer of 50% Ge and 50% Zr", "family": "dipole layers between amorphous silica and largely crystalline hafnia", "design": {"dopant": "Ge", "codopant": "Zr", "share": 50}, "added_cations_1e14_per_cm2": {"Ge": 3.63, "Zr": 3.63}, "method": "Learned potentials made this structure. NEP89 quenched the two films, and PET-MAD relaxed them, and then, with every mass set to 25 u, melted the middle of the stack at 5000 K, held it at 3200 K for 4.5 ps, cooled it to 1400 K in 9 ps and then to 100 K, and relaxed it. r²SCAN at 500 eV (PAW, Γ point, dipole correction) then relaxed it for up to 12 steps, towards 0.12 eV/Å. Atoms tagged 0 stayed where the potentials put them, and those tagged 2 moved as one body. The undoped stacks' and crystalline oxides' values were calculated beforehand in the DFT code, with the same PAW files. A threshold shift is the vacuum step of a blank, which is the same stack with a layer of HfO₂, less this stack's.", "check_against_measurements": "This method missed its check: for six elements, differences between mean shifts were 0.32 V off, where 0.25 was allowed and predicting no change gives 0.44. That supports a large change's direction, and not its size. The other quantities are unchecked. No measured shift was compared for Ge. No measured shift was compared for Zr.", "limits": "There is no silicon channel, gate metal or fixed charge, and the layer was put at the interface by hand. The potentials have no explicit long-range electrostatics. PET-MAD's energies favour large dipoles more than r²SCAN's do, so it probably exaggerates differences between layers. The slab's free faces can set its gap. The melt's height is fixed by an assumed volume for each oxide, which the added thickness mostly repeats.", "note": "This is one small glass. Its step scatters from glass to glass by 0.6 to 1.2 V, depending on the layer, so only the mean of many is a prediction. A state's shares are as the DFT code divides it among the atoms, and another division would give other shares.", "zero_of_the_shifts": "The blank only adds HfO₂ to HfO₂, which should shift nothing, yet its vacuum step lies 0.26 ± 0.05 V from that of the stack with no layer, for an unknown cause. So the zero of these shifts is unsure by about that much, and those from the blank were mostly more negative than the measured ones. This layer's mean shift is negative from the blank and positive from the stack with no layer, so the calculation doesn't show which way it moves a threshold.", "threshold_shift_of_all_cells_V": {"mean": -0.046, "standard_error": 0.062, "cells": 127, "mean_from_the_stack_with_no_layer": 0.218}, "r2SCAN": {"vacuum_step_hafnia_less_silica_eV": -1.853, "slab_gap_eV": 4.055, "highest_filled_state_shares": {"O": 0.96, "Si": 0.01, "Hf": 0.02, "Ge": 0.01, "Zr": 0.01}, "lowest_empty_state_shares": {"O": 0.42, "Si": 0.0, "Hf": 0.38, "Ge": 0.08, "Zr": 0.11}, "threshold_shift_V": 0.488, "largest_force_left_eV_per_angstrom": 0.061, "dopants": {"Ge": {"effective_coordination_number": 4.14, "oxygen_bond_angstrom": 1.768, "share_of_its_oxygens_on_Si": 0.47, "share_of_its_oxygens_on_Hf": 0.35}, "Zr": {"effective_coordination_number": 5.14, "oxygen_bond_angstrom": 2.084, "share_of_its_oxygens_on_Si": 0.17, "share_of_its_oxygens_on_Hf": 0.67}}, "Si_O_Si_bridges": 41, "oxygens_on_one_Si": 14, "O_O_bonds": 0}, "structure_from_the_learned_potentials": {"cell_angstrom": [10.5, 10.5, 29.0], "elements": "O O O O O Si Si O Si Si Si Si O O O O O O Si O O O Si O Si Si O Si Si O O O O O O Si O O O O Si O O O O Si Si Si O O O Si Si Si O O O O O O O Si O O O Si O O Si Si O O Hf O O O Hf Hf O O O O Hf O O Hf O O Hf O Hf O O O Hf O O O O O Hf Hf O O O O O O O Hf O O O O O O O Hf Hf Hf Hf O O O O O Hf O O Hf Hf O O Hf Hf O O Hf Hf O Hf Hf O O O O O O O O O O O Ge O Zr Zr O Ge O O Ge Ge O O Zr O Zr", "tags": "000111011101001011000011101100111010001100010100101011000010011110001111122112112121112111222211122221122222211211121122211122222212112112111221111111111111111111111111", "positions_angstrom": [[0.65, 7.372, 8.522], [7.923, 1.244, 8.751], [8.606, 9.774, 5.738], [8.021, 9.022, 17.008], [2.686, 0.125, 11.24], [7.615, 7.239, 9.829], [7.054, 9.508, 6.18], [6.502, 8.335, 10.252], [7.959, 2.858, 9.125], [2.986, 5.186, 15.033], [3.577, 5.791, 7.113], [3.374, 9.719, 12.412], [9.646, 9.429, 8.045], [1.666, 3.479, 5.186], [9.049, 7.919, 10.023], [0.365, 2.667, 7.284], [5.592, 4.01, 14.613], [2.662, 5.902, 11.176], [6.63, 6.561, 6.916], [2.725, 1.775, 6.807], [2.504, 6.864, 6.514], [7.392, 6.573, 8.36], [9.18, 3.501, 15.918], [0.556, 1.542, 10.906], [5.322, 3.529, 11.027], [6.426, 0.661, 8.488], [5.626, 0.314, 9.84], [0.21, 3.094, 10.657], [10.016, 9.482, 6.477], [9.395, 3.806, 5.413], [9.283, 3.2, 9.939], [7.696, 6.011, 10.846], [4.89, 9.395, 11.96], [0.58, 0.2, 6.294], [7.335, 10.38, 11.791], [1.262, 1.297, 7.297], [8.175, 3.65, 7.726], [7.003, 2.709, 5.487], [6.609, 3.199, 10.017], [1.391, 3.894, 9.931], [0.353, 3.848, 6.137], [1.536, 0.612, 8.726], [5.041, 6.431, 7.204], [5.017, 2.426, 12.168], [3.737, 4.37, 6.367], [2.374, 6.698, 12.568], [5.783, 1.675, 5.796], [3.136, 2.977, 5.802], [6.829, 9.254, 19.524], [4.432, 2.27, 5.069], [10.456, 3.506, 16.88], [7.929, 3.869, 6.14], [2.75, 4.779, 9.997], [1.378, 0.296, 10.309], [6.676, 9.743, 7.753], [6.801, 7.912, 6.011], [5.627, 1.62, 7.43], [6.175, 0.134, 5.354], [3.32, 6.219, 13.796], [0.434, 5.36, 6.754], [0.163, 8.031, 6.061], [10.275, 8.535, 9.236], [0.6, 9.379, 10.33], [3.986, 3.742, 10.132], [2.578, 8.302, 12.453], [0.928, 6.899, 6.967], [2.892, 5.455, 8.544], [7.207, 5.324, 6.029], [6.093, 9.731, 10.97], [9.208, 3.49, 13.018], [10.463, 3.817, 12.082], [3.718, 1.676, 16.111], [6.823, 2.558, 18.83], [1.534, 0.088, 21.918], [10.279, 8.193, 23.928], [4.782, 3.307, 18.884], [5.253, 5.152, 19.808], [3.282, 1.505, 22.402], [10.29, 1.162, 20.273], [6.827, 4.006, 20.362], [6.783, 0.135, 23.873], [1.432, 1.046, 18.188], [10.28, 6.753, 22.405], [8.895, 1.916, 12.895], [6.778, 1.202, 20.281], [8.448, 10.405, 19.839], [5.03, 7.868, 22.115], [8.504, 3.572, 18.545], [1.393, 10.278, 19.734], [6.384, 1.336, 14.322], [5.031, 9.341, 23.503], [8.542, 5.34, 21.919], [3.281, 0.136, 23.874], [8.528, 7.866, 22.117], [10.431, 2.565, 18.621], [3.267, 1.016, 20.158], [3.961, 5.462, 16.325], [6.777, 8.194, 23.931], [5.03, 2.619, 22.111], [6.782, 5.384, 23.874], [5.031, 4.091, 23.502], [1.499, 5.074, 19.826], [3.351, 6.008, 20.024], [10.284, 5.384, 23.878], [3.281, 5.386, 23.876], [3.282, 8.196, 23.929], [8.542, 0.088, 21.919], [1.533, 5.338, 21.919], [10.283, 0.134, 23.876], [8.502, 5.149, 19.82], [9.87, 4.149, 14.452], [8.531, 2.617, 22.116], [1.962, 3.432, 18.805], [4.909, 7.936, 18.604], [7.943, 4.492, 16.12], [1.53, 7.866, 22.118], [6.829, 6.583, 20.263], [6.057, 5.155, 16.12], [3.279, 6.756, 22.404], [6.778, 6.755, 22.405], [1.531, 9.341, 23.504], [6.489, 7.086, 16.197], [8.579, 1.065, 18.225], [7.85, 4.289, 12.887], [5.036, 0.092, 21.918], [10.283, 2.944, 23.926], [8.531, 9.34, 23.504], [6.779, 2.945, 23.927], [1.534, 2.616, 22.114], [1.533, 4.09, 23.503], [6.909, 7.643, 18.177], [3.283, 2.944, 23.928], [2.97, 8.892, 19.878], [3.356, 1.974, 18.149], [6.78, 1.507, 22.403], [10.353, 6.496, 20.34], [3.121, 8.548, 16.387], [8.534, 4.09, 23.503], [4.77, 9.817, 19.8], [4.37, 0.117, 18.047], [4.546, 2.483, 14.131], [10.282, 1.503, 22.402], [5.032, 5.341, 21.917], [8.79, 1.981, 15.6], [5.977, 9.631, 15.634], [6.317, 5.472, 18.131], [8.315, 10.009, 14.373], [1.479, 5.628, 15.571], [10.287, 3.996, 20.087], [3.504, 0.005, 13.846], [8.848, 6.789, 18.407], [6.281, 1.829, 17.085], [9.97, 9.084, 19.895], [10.39, 7.599, 18.874], [1.102, 8.767, 18.209], [7.758, 8.122, 14.998], [7.53, 0.542, 16.276], [0.796, 6.4, 12.965], [6.931, 5.671, 12.357], [9.449, 7.019, 15.045], [5.449, 4.98, 11.789], [0.155, 5.923, 14.511], [7.644, 0.744, 13.271], [1.233, 6.35, 18.3], [6.968, 6.972, 13.494], [2.923, 7.638, 18.075], [2.962, 3.706, 14.389], [4.134, 10.147, 15.835]]}, "structure_after_r2SCAN": {"cell_angstrom": [10.5, 10.5, 29.0], "elements": "O O O O O Si Si O Si Si Si Si O O O O O O Si O O O Si O Si Si O Si Si O O O O O O Si O O O O Si O O O O Si Si Si O O O Si Si Si O O O O O O O Si O O O Si O O Si Si O O Hf O O O Hf Hf O O O O Hf O O Hf O O Hf O Hf O O O Hf O O O O O Hf Hf O O O O O O O Hf O O O O O O O Hf Hf Hf Hf O O O O O Hf O O Hf Hf O O Hf Hf O O Hf Hf O Hf Hf O O O O O O O O O O O Ge O Zr Zr O Ge O O Ge Ge O O Zr O Zr", "tags": "000111011101001011000011101100111010001100010100101011000010011110001111122112112121112111222211122221122222211211121122211122222212112112111221111111111111111111111111", "positions_angstrom": [[0.65, 7.372, 8.522], [7.923, 1.244, 8.751], [8.606, 9.774, 5.738], [8.14, 8.483, 17.057], [2.661, -0.016, 11.26], [7.629, 7.167, 9.836], [7.054, 9.508, 6.18], [6.487, 8.228, 10.236], [7.968, 2.847, 9.118], [3.06, 4.903, 15.04], [3.577, 5.791, 7.113], [3.389, 9.575, 12.401], [9.646, 9.429, 8.045], [1.666, 3.479, 5.186], [9.05, 7.864, 10.038], [0.365, 2.667, 7.284], [5.602, 3.566, 14.639], [2.752, 5.848, 11.174], [6.63, 6.561, 6.916], [2.725, 1.775, 6.807], [2.504, 6.864, 6.514], [7.392, 6.573, 8.36], [9.384, 3.022, 15.969], [0.61, 1.525, 10.921], [5.306, 3.403, 11.019], [6.426, 0.661, 8.488], [5.649, 0.262, 9.844], [0.218, 3.064, 10.66], [10.016, 9.482, 6.477], [9.395, 3.806, 5.413], [9.297, 3.164, 9.936], [7.721, 5.878, 10.786], [4.886, 9.277, 11.902], [0.58, 0.2, 6.294], [7.364, 10.222, 11.766], [1.262, 1.297, 7.297], [8.175, 3.65, 7.726], [7.003, 2.709, 5.487], [6.613, 3.138, 10.025], [1.385, 3.903, 9.958], [0.353, 3.848, 6.137], [1.536, 0.612, 8.726], [5.041, 6.431, 7.204], [4.958, 2.258, 12.11], [3.737, 4.37, 6.367], [2.453, 6.526, 12.618], [5.783, 1.675, 5.796], [3.136, 2.977, 5.802], [7.0, 8.49, 19.566], [4.432, 2.27, 5.069], [10.657, 2.977, 16.938], [7.929, 3.869, 6.14], [2.772, 4.743, 9.981], [1.379, 0.256, 10.305], [6.676, 9.743, 7.753], [6.801, 7.912, 6.011], [5.627, 1.62, 7.43], [6.175, 0.134, 5.354], [3.397, 5.93, 13.799], [0.434, 5.36, 6.754], [0.163, 8.031, 6.061], [10.25, 8.515, 9.233], [0.555, 9.373, 10.328], [3.996, 3.691, 10.107], [2.638, 8.141, 12.568], [0.928, 6.899, 6.967], [2.892, 5.455, 8.544], [7.207, 5.324, 6.029], [6.102, 9.634, 10.936], [9.22, 3.318, 13.076], [10.439, 3.7, 12.116], [3.843, 1.23, 16.175], [6.993, 1.839, 18.869], [1.718, -0.769, 21.903], [10.463, 7.336, 23.913], [4.957, 2.587, 18.93], [5.41, 4.412, 19.816], [3.466, 0.648, 22.387], [10.453, 0.391, 20.25], [7.018, 3.277, 20.336], [6.967, -0.722, 23.858], [1.597, 0.34, 18.177], [10.464, 5.896, 22.39], [8.782, 1.787, 12.919], [6.992, 0.429, 20.268], [8.64, 9.642, 19.805], [5.214, 7.011, 22.1], [8.646, 2.887, 18.498], [1.562, 9.498, 19.66], [6.32, 0.946, 14.294], [5.215, 8.484, 23.488], [8.726, 4.482, 21.904], [3.465, -0.722, 23.86], [8.712, 7.008, 22.102], [10.588, 1.854, 18.598], [3.444, 0.232, 20.152], [4.003, 5.247, 16.359], [6.961, 7.337, 23.916], [5.215, 1.762, 22.096], [6.966, 4.527, 23.859], [5.215, 3.233, 23.487], [1.696, 4.366, 19.813], [3.542, 5.235, 20.131], [10.468, 4.527, 23.863], [3.465, 4.529, 23.861], [3.466, 7.338, 23.914], [8.726, -0.769, 21.904], [1.717, 4.481, 21.904], [10.467, -0.724, 23.861], [8.691, 4.428, 19.798], [10.022, 3.768, 14.516], [8.715, 1.759, 22.101], [2.139, 2.722, 18.82], [5.07, 7.298, 18.438], [8.102, 3.966, 16.145], [1.714, 7.009, 22.103], [7.008, 5.818, 20.246], [6.239, 4.609, 16.114], [3.464, 5.898, 22.389], [6.963, 5.898, 22.39], [1.715, 8.483, 23.489], [6.7, 6.513, 16.13], [8.787, 0.399, 18.229], [7.987, 4.322, 13.053], [5.22, -0.765, 21.903], [10.467, 2.086, 23.911], [8.716, 8.482, 23.489], [6.963, 2.088, 23.912], [1.718, 1.759, 22.099], [1.718, 3.232, 23.488], [7.092, 6.984, 18.149], [3.467, 2.087, 23.913], [3.131, 8.146, 19.704], [3.505, 1.305, 18.194], [6.964, 0.649, 22.388], [10.526, 5.736, 20.303], [3.286, 8.188, 16.243], [8.718, 3.233, 23.488], [4.915, 9.075, 19.714], [4.613, -0.491, 17.995], [4.503, 2.088, 14.062], [10.466, 0.646, 22.387], [5.216, 4.484, 21.902], [8.976, 1.508, 15.629], [6.189, 9.136, 15.573], [6.371, 4.841, 18.099], [8.407, 9.698, 14.323], [1.561, 5.387, 15.588], [10.463, 3.258, 20.049], [3.588, -0.131, 13.829], [9.024, 6.088, 18.365], [6.474, 1.229, 17.07], [10.174, 8.319, 19.848], [10.608, 6.851, 18.805], [1.234, 8.054, 18.051], [7.781, 7.755, 14.927], [7.784, 0.019, 16.307], [0.888, 6.176, 13.001], [6.985, 5.533, 12.302], [9.449, 6.611, 14.968], [5.497, 4.794, 11.857], [0.229, 5.592, 14.504], [7.667, 0.474, 13.303], [1.481, 5.662, 18.304], [6.923, 6.899, 13.347], [3.13, 6.972, 17.732], [3.002, 3.399, 14.468], [4.369, 9.763, 15.785]]}, "run_times": ["melt and quench of 2 cells with the learned potential PET-MAD, 64 runs (168 atoms): 2,109 to 6,136 s each on 4 vCPUs (AMD EPYC, Intel Xeon).", "r²SCAN relaxation, 128 runs (168 atoms): 109 to 1,569 s each on 16 vCPUs (AMD EPYC, Intel Xeon).", "HSE06 single point, 4 runs (168 atoms): 424 to 1,477 s each on 16 vCPUs (AMD EPYC, Intel Xeon)."]}